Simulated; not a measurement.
{"formula": "Ca3SnTe4", "space_group": "P4/mmm", "property": "large polarons", "method": {"name": "r²SCAN+rVV10, by Fröhlich's model and Feynman's solution of it, from the band masses, the Born charges and the vibrations at Γ, with the response to a field in r²SCAN", "program": "dft", "known_error": "In our tests on six simple semiconductors and halides, the electrons' coupling lay within 20% of the value that follows from measurements in five (listed by Devreese, arXiv:cond-mat/0004497) and was half of it in CuCl (whose measured phonon we took from memory), and holes, edges of d or f bands and compounds of Pb, Bi or Po weren't tested."}, "notes": ["Spin–orbit coupling is left out. Where an edge is made of the levels of Sn or Te, other than s levels, it can change that carrier's mass severalfold, and the other values change with the mass.", "Masses are in electron masses, at the polar phonons' energy from each band edge, and α is the Fröhlich coupling. The model leaves out short-range forces, which can trap a carrier whatever its α.", "The remaining notes are on the crystal's structure and ground state.", "Without spin–orbit coupling, a narrow gap in r²SCAN+rVV10 of a compound of Sb, Te, Hg or Tl can be too wide as well as too narrow.", "With spin–orbit coupling a gap in r²SCAN+rVV10 is usually too narrow, so it needn't be nearer the real one than the gap without."], "caution": "Some of these results are doubtful; see the notes after them.", "values": {"electron_frohlich_coupling": null, "electron_polaron_binding_meV": null, "electron_polaron_mass_m_e": null, "hole_frohlich_coupling": null, "hole_polaron_binding_meV": null, "hole_polaron_mass_m_e": null, "mean_longitudinal_polar_phonon_meV": null}, "structure": {"cell": {"a": 4.486, "c": 12.738}, "sites": [["Ca", "1a", 0, 0, 0], ["Ca", "2h", 0.5, 0.5, 0.2498], ["Sn", "1b", 0, 0, 0.5], ["Te", "1c", 0.5, 0.5, 0], ["Te", "1d", 0.5, 0.5, 0.5], ["Te", "2g", 0, 0, 0.2499]], "relaxed_in": "r²SCAN+rVV10", "starting_structure": "a calculated one, made by putting other elements into a structure from the Materials Project or the Crystallography Open Database and relaxing it with the learned potential PET-OMat"}, "ground_state": {"method": "r²SCAN+rVV10", "program": "dft", "energy_above_hull_meV_per_atom": 12, "magnetic_order": "none"}, "notes_on_the_results": {"notes": ["A polar vibration is so soft that the coupling depends on small errors in the forces. The lowest polar one lies at 12 cm⁻¹, and its kinetic energy is 67% Sn and 32% Te. Adding (2.5 meV)² to the square of each vibration's energy changes the coupling by more than our limit of 8%.", "ε∞ is 12.24 and ε₀ is too large to be sure of, and 1/ε∞ − 1/ε₀, as a mean over directions, is 0.0818. The longitudinal polar modes that screen most lie between 6 and 25 meV. One mean stands for them only roughly. Of all this, only ε∞ counts as a value.", "Electrons, at X: the conductivity mass is 0.14, and α uses ⟨√m⟩² = 0.17. Summed over the polar modes, α is 1.22, and with a mean phonon of 13 meV the length √(ħ/2mω) is 41.4 Å. The polaron is bound by 16.0 meV, and its mass is 0.18. With the band's anisotropy, the coupling is taken to add to the polaron's mass as α = 1.48 would in a round band. By direction and band, the masses run from about 0.089 to 1.1 or more, so one mass stands for them only roughly. None of these numbers for the electrons counts as a value, since they rest on that soft vibration.", "Holes, at X: the conductivity mass is 0.11, and α uses ⟨√m⟩² = 0.15. Summed over the polar modes, α is 1.17, and with a mean phonon of 13 meV the length √(ħ/2mω) is 44.4 Å. The polaron is bound by 15.1 meV, and its mass is 0.15. With the band's anisotropy, the coupling is taken to add to the polaron's mass as α = 1.73 would in a round band. By direction and band, the masses run from about 0.048 to 3.6 or more, so one mass stands for them only roughly. None of these numbers for the holes counts as a value, since they rest on that soft vibration.", "The lowest vibration at Γ, at 12 cm⁻¹, is too near zero to tell whether the crystal would distort.", "With so narrow a calculated gap, ε∞ and a light band's mass can be far off, and the polarons' values with them."]}, "run_times": {"this_property": ["r²SCAN+rVV10 finite-difference Γ-point phonons with their ground state, 2 runs (8 atoms): 89 s (144 k-points) and 3.9 min (588 k-points) on 16 vCPUs (Intel Xeon).", "r²SCAN DFPT permittivity and Born charges with their ground state (8 atoms, 144 k-points, 400-point k-mesh for the density and further k-points of its own for the field's response): 49 s on 16 vCPUs (AMD EPYC).", "r²SCAN+rVV10 single point with band energies (8 atoms, 100 k-points, bands at 56 k-points): 36 s on 4 vCPUs (Intel Xeon).", "Together these used 1.7 vCPU-hours."]}}